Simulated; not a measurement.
{"formula": "Ba2PdGa3Sn4", "space_group": "P-4m2", "property": "electric field gradients and quadrupole couplings", "method": {"name": "r²SCAN", "program": "our DFT code", "known_error": "In our tests on 74 crystals, 83 quadrupole couplings of various elements lay typically 10% from the measured ones, and within 25% four times in five, though small ones can be far off."}, "notes": ["The gradients are for atoms at rest. Vzz is the tensor's principal value of largest size. A coupling is the size of eQVzz/h, for the isotope's tabulated quadrupole moment Q (Stone, IAEA, INDC(NDS)-0833, 2021). A site's number counts its element's sites in the structure's order.", "Spin–orbit coupling is left out, which can move the gradients at and beside Sn. In our tests it moved some heavy elements' by next to nothing, and Bi's in Bi₂Se₃ by over half.", "The gradient at Pd is what is left of large parts that cancel. In our repeats of gradients over 0.3 × 10²¹ V/m² that passed our other checks, our DFT code's and VASP's sizes differed by over a quarter at 3 of 36 sites of Pd and 12 of 55 of Pt.", "The remaining notes are on the crystal's structure and ground state.", "r²SCAN puts grey tin, the reference for Sn, about 0.1 eV per atom too far below white tin, the metal (against the real difference in Mehl et al., arXiv:2010.07168). So a metal's formation energy can be about 0.1 eV too high for each Sn atom, as our fit to measured intermetallics also finds, with a wide scatter. That changes its energy above the hull only where elemental Sn is a competing phase."], "caution": "Some of these results are doubtful; see the notes after them.", "structure": {"cell": {"a": 4.911, "c": 10.944}, "sites": [["Ba", "2g", 0, 0.5, 0.2393], ["Pd", "1a", 0, 0, 0], ["Ga", "1b", 0.5, 0.5, 0], ["Ga", "2g", 0, 0.5, 0.6307], ["Sn", "1c", 0.5, 0.5, 0.5], ["Sn", "1d", 0, 0, 0.5], ["Sn", "2g", 0, 0.5, 0.8807]], "relaxed_in": "r²SCAN", "starting_structure": "a calculated one from the Alexandria database"}, "values": {"sites": {"Ba": {"Vzz_1e21_V_per_m2": -3.23, "asymmetry": 0.48, "isotope": "137Ba", "quadrupole_coupling_size_MHz": 18.4, "highest_NQR_line_MHz": 9.57}, "Pd": {"Vzz_1e21_V_per_m2": -3.09, "asymmetry": 0.0, "isotope": "105Pd", "quadrupole_coupling_size_MHz": 49.4, "highest_NQR_line_MHz": 14.8}, "Ga1": {"Vzz_1e21_V_per_m2": -5.61, "asymmetry": 0.0, "Vzz_axis": "along c", "isotope": "69Ga", "quadrupole_coupling_size_MHz": 23.2, "highest_NQR_line_MHz": 11.6}, "Ga2": {"Vzz_1e21_V_per_m2": -2.07, "asymmetry": 0.38, "Vzz_axis": "along c (towards a neighbouring Sn)", "isotope": "69Ga", "quadrupole_coupling_size_MHz": 8.55, "highest_NQR_line_MHz": 4.38}, "Sn1": {"Vzz_1e21_V_per_m2": -13.6, "asymmetry": 0.0}, "Sn2": {"Vzz_1e21_V_per_m2": -15.8, "asymmetry": 0.0}, "Sn3": {"Vzz_1e21_V_per_m2": -13.1, "asymmetry": 0.1}}}, "ground_state": {"method": "r²SCAN", "program": "our DFT code", "energy_above_hull_meV_per_atom": 84, "magnetic_order": "none"}, "notes_on_the_results": {"notes": ["At Ga2, a coarser mesh of k-points changes the gradient by 7%.", "By Löwdin's projections, Ga1's p orbital along the axis of Vzz holds 0.76 electrons, and the two across it 0.66 each on average; Ga2's p orbital along the axis of Vzz holds 0.74 electrons, and the two across it 0.72 each on average. These counts move charge from anions to cations, so they compare only between sites with like neighbours, and to about 0.03 electron. In our tests an imbalance of under 0.2 electron followed the gradient poorly.", "At Ba, Pd, Sn1, Sn2 and Sn3, a coarser mesh of k-points may change the gradient by up to a quarter, or by 0.04 × 10²¹ V/m² where it is small."]}, "run_times": {"this_property": ["Our DFT code, r²SCAN single point with electric field gradients (10 atoms, 1,440 k-points): 25 s on 16 vCPUs (AMD EPYC).", "Our DFT code, r²SCAN single point with electric field gradients (10 atoms, 648 k-points): 59 s on 4 vCPUs (Intel Xeon).", "Our DFT code, r²SCAN single point (10 atoms, 384 k-points): 72 s on 4 vCPUs (Intel Xeon).", "Together these used 15 vCPU-minutes."]}}